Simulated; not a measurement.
{"fragment": "Rh(Me-amd)(CO)2", "formula": "RhC6H9N2O2", "covered_by": "CH3*, 10 in the cell, or 6.4 a nm²", "abbreviations": {"Me-amd": "N,N'-dimethylacetamidinate, C4H9N2"}, "face": "Rh(111)", "about": "Part of a network of reactions for the thermal atomic layer deposition of Rh on itself. The slab was cut from the crystal at rev-vdW-DF2's lattice (a = 3.811 Å), and is 6.6 Å thick, with its lowest 50% of atoms held. In rev-vdW-DF2's tests of this slab with Cl, CO and an adatom, a finer k-mesh than the energies' moved an energy of adsorption by up to 0.01 eV (0.6%), a wider cell (where the site was the same) by 0.04 eV (2.1%), and more held layers by 0.06 eV (3.0%), where the percentages are of those energies' mean size. The clean slab has no moment in rev-vdW-DF2, but r²SCAN+rVV10 has a magnetic state that is 3 meV an atom lower, which isn't used.", "method": "Plane-wave PAW DFT in our DFT code. rev-vdW-DF2 made the structures and vibrations, from starts that learned potentials proposed, and r²SCAN+rVV10, optB88-vdW and RPBE are single points on those structures. optB88-vdW is close kin to rev-vdW-DF2, so their agreement shows little. RPBE has no dispersion, so it binds large fragments too weakly, to the slab and to each other. A star marks what is adsorbed. Energies are electronic, with no zero-point energy unless they say so. PET-MAD ran with D3 dispersion. The slab is Rh100, with its lowest 50 atoms held, in a cell of 1.57 nm² by 25 Å, with a dipole correction. Its k-mesh is 2×2 shifted for structures and 3×3 for energies, which are extrapolated from a Gaussian smearing of 0.2 eV. Each energy had a search for lower electronic states. rev-vdW-DF2's also tested for a magnet, and the other methods have spin only where it found one. In a bond or a structure the slab's atoms are marked (s) and the layer's (l), and z is from the slab's highest atom under the layer alone. Atoms count as bonded within 1.22 times the sum of their covalent radii plus 0.1 Å, and hollows of different stacking aren't told apart. Wavenumbers are with the slab held still, so by the reduced mass the stretch of a bond to one of its atoms is too low, by up to about half where that atom is much the lighter. The layer is held still too, so the stretch of a heavy atom's bond to one of its light atoms can be several times too low. The layer's copies are spectators, and whatever the equation names is added to them. Every structure has that same count, which stay whole on the slab but are arranged anew, and its energy is taken against the layer alone, as its own search arranged it, which needn't be the lowest way. What is added can squeeze the spectators into the rest of a small cell, which can cost more than on a wide face at this coverage. Only a metal atom that is added, bare or in a complex, may bond to spectators, and not if one of its ligands is their like. Any other bond to one counts as another species, and so as another step. Whether such a layer would form, or last at a process's temperature, isn't tested here.", "the_layer_alone_in_rev-vdW-DF2": {"copies_by_their_bonds": {"C to 1 Rh": 5, "C to 3 Rh": 5}}, "known_errors": ["Against 9 binding energies of H, O and small molecules on Ru, Rh and Ir, derived from measurements, the mean absolute error was 0.33 eV (29% of the mean size) in rev-vdW-DF2, 0.49 (43%) in r²SCAN+rVV10, 0.33 (29%) in optB88-vdW and 0.29 (25%) in RPBE. In rev-vdW-DF2, all of them were too strong. RPBE's error is mostly that of NH₃ and two alkanes, which it binds too weakly or not at all. In rev-vdW-DF2, 7 differences between them of over 0.2 eV (0.61 on average) were 25% off, and 100% had the right sign. So rev-vdW-DF2 missed our pass mark (0.2 eV and 25%, with differences under 50% off and 85% right in sign). Trends between faces are barely tested. No measured case had a halogen, a precursor or a large ligand, or was on Mo or a compound.", "In all 26 whole reactions that were checked against tabulated enthalpies (of metal halides, carbonyls and RuO₄), all four methods put the way from the gaseous precursor to the film too far uphill, by a mean 1.6 to 1.9 eV a molecule (47% to 57% of the mean size). Their spread doesn't show this error, and how it's shared among the steps is unknown.", "That check is of clean faces. Among spectators only two values were checked, water's binding among O on Ru and CO's barrier to burning among O on Rh (with 0.44 of a layer, against the measured 0.5), and the mean absolute error was 0.18 eV (20% of the mean size) in rev-vdW-DF2, 0.33 (37%) in r²SCAN+rVV10, 0.18 (21%) in optB88-vdW and 0.27 (30%) in RPBE. These are too few for a pass.", "A lower arrangement may exist. A fragment that is no step's reactant has seldom had such a start.", "Of 161 random states and tops on covered faces, a search twice as long from another seed found one lower by over 0.1 eV for 29 (18%), by 1.12 eV at most, and only a higher one for 25. It found one for 1 of the 2 that had none.", "In 14 random cases with no spin in the narrower cells, VASP's r²SCAN+rVV10 gave the saddles' heights over their two ends within 0.008 eV of this program's on average (1.0% of their mean size), and 0.04 eV at worst."], "search": "The learned potential PET-MAD relaxed 56 starts, and then 32 changes to the lowest. The starts brought the free molecule down onto the layer or into a hole in it, or took its poses from the clean face, so a lower form may lie behind a barrier. Some were set aside, as it broke up (1 start). Another learned potential relaxed the lowest again. DFT relaxed 5 of the proposed structures.", "reaction": "Rh(Me-amd)(CO)2(g) → Rh(Me-amd)(CO)2*", "its_energy_eV": {"covered": {"rev-vdW-DF2": -2.5, "r²SCAN+rVV10": -2.98, "optB88-vdW": -2.66, "RPBE": 0.01, "range": "2.99 eV, 147% of their mean size (0.48 eV without RPBE)", "signs": "too near zero to tell"}, "clean": {"rev-vdW-DF2": -3.56, "r²SCAN+rVV10": -4.22, "optB88-vdW": -3.51, "RPBE": -0.97}}, "rise_from_the_clean_face_eV": {"rev-vdW-DF2": 1.06, "r²SCAN+rVV10": 1.25, "optB88-vdW": 0.85, "RPBE": 0.98, "range": "0.40 eV, 39% of their mean size (0.40 eV without RPBE)", "signs": "agree"}, "in_rev-vdW-DF2": {"bonded": "Rh to 3 Rh; C to 1 Rh (×2)", "bonded_on_the_clean_face": "Rh to 3 Rh; N to 1 Rh; C to 3 Rh; C to 1 Rh", "bonds_to_the_slab_Å": {"Rh1–Rh(s)": [2.63, 2.71, 2.73], "C17–Rh(s)": [1.92], "C19–Rh(s)": [1.91]}, "own_bonds_Å": {"Rh1–N6": 2.12, "C2–N6": 1.45, "Rh1–C7": 2.51, "N6–C7": 1.33, "C7–C8": 1.5, "Rh1–N12": 2.07, "C7–N12": 1.34, "N12–C13": 1.45, "Rh1–C17": 2.03, "C17–O18": 1.19, "Rh1–C19": 2.04, "C19–O20": 1.19}, "bader_charge_e": -0.29, "bader_charges_e": {"Rh1": 0.57, "C2": 0.35, "N6": -1.09, "C7": 1.01, "C8": 0.01, "N12": -1.05, "C13": 0.35, "C17": 0.8, "O18": -1.11, "C19": 0.8, "O20": -1.13}, "work_function_eV": {"the_layer_alone": 4.37, "with_it": 3.93}, "wavenumbers_cm-1": "45 61 74 81 88 91 109 118 125 153 164 198 210 222 246 248 268 276 362 379 388 416 435 463 473 505 541 552 564 782 920 1007 1039 1074 1093 1108 1130 1171 1344 1369 1388 1410 1418 1432 1437 1443 1452 1476 1510 1751 1777 2904 2930 2950 2957 2981 2998 3021 3044 3053", "to_the_nearest_spectators_Å": ["H4–H(l) 2.17", "H16–H(l) 2.17", "H16–H(l) 2.27"], "structure_Å": "Rh1 0.00 0.00 2.17; C2 -0.52 2.32 4.48; H3 -1.58 2.01 4.44; H4 -0.45 3.32 4.04; H5 -0.24 2.39 5.54; N6 0.30 1.37 3.75; C7 1.12 0.52 4.36; C8 1.52 0.55 5.80; H9 1.58 1.58 6.17; H10 2.49 0.07 5.94; H11 0.78 0.01 6.42; N12 1.53 -0.42 3.49; C13 2.08 -1.68 3.97; H14 1.39 -2.22 4.64; H15 3.04 -1.52 4.49; H16 2.28 -2.32 3.10; C17 -1.98 0.42 2.00; O18 -2.73 0.39 2.92; C19 -0.43 -1.98 1.95; O20 -0.64 -2.72 2.85; Rh(s) -0.28 -1.69 0.07; Rh(s) -1.67 0.70 0.12; Rh(s) 1.07 0.69 -0.13; H(l) -0.25 3.46 1.88; H(l) 4.30 -1.94 2.41; H(l) 1.56 -4.16 1.98"}, "notes_on_the_results": {"doubts": ["Rh(Me-amd)(CO)2* on the clean face has a ligand that touches its Rh only by another atom than the usual C, which is 2.60 Å away."]}, "run_times": ["a search for a fragment's layers with the learned potential PET-MAD (200 atoms): 8,396 s on 16 vCPUs (Intel Xeon).", "anneals by molecular dynamics, and relaxations with a learned potential, and not DFT (140 atoms): 121 s on one shared H100.", "relaxations with a learned potential, and not DFT, 2 runs (140 to 160 atoms): 2 s each on one shared H100.", "rev-vdW-DF2 relaxation of a slab in our DFT code, 9 runs (140 to 160 atoms): 254 to 1,758 s each on 16 vCPUs (AMD EPYC, Intel Xeon).", "rev-vdW-DF2 single point on a slab in our DFT code, with a search for lower electronic states, 5 runs (140 to 160 atoms): 83 to 1,866 s each on 16 vCPUs (AMD EPYC, Intel Xeon).", "a search for a fragment's poses with the learned potential PET-MAD (120 atoms): 2,304 s on 16 vCPUs (AMD EPYC).", "a search for a fragment's poses among spectators with the learned potential PET-MAD (160 atoms): 1,829 s on 16 vCPUs (Intel Xeon).", "r²SCAN+rVV10 single point on a slab in our DFT code, with a search for lower electronic states, 3 runs (140 to 160 atoms): 380 to 771 s each on 16 vCPUs (AMD EPYC, Intel Xeon).", "optB88-vdW single point on a slab in our DFT code, with a search for lower electronic states, 3 runs (140 to 160 atoms): 111 to 226 s each on 16 vCPUs (AMD EPYC, Intel Xeon).", "RPBE single point on a slab in our DFT code, with a search for lower electronic states, 3 runs (140 to 160 atoms): 121 to 363 s each on 16 vCPUs (AMD EPYC, Intel Xeon).", "rev-vdW-DF2 force constants of an adsorbate by finite differences in our DFT code, 4 runs (160 atoms): 1,080 to 2,719 s each on 16 vCPUs (AMD EPYC, Intel Xeon).", "rev-vdW-DF2 relaxation with a molecule's height held in our DFT code, with the learned potential PET-MAD choosing the steps, 2 runs (160 atoms): 554 to 597 s each on 16 vCPUs (AMD EPYC)."]}